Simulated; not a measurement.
{"formula": "Ni6PtSb", "space_group": "Fm-3m", "property": "magnetocrystalline anisotropy and orbital moments", "method": {"name": "r²SCAN with spin–orbit coupling, by second variation with a local stand-in for r²SCAN's exchange–correlation kernel in the spins' response", "program": "dft", "known_error": "We haven't tested its orbital moments against measurements."}, "notes": ["Orbital moments are means over a site's atoms, within atomic spheres, in second variation, and positive where parallel to the atom's spin.", "The finest k-mesh has 343 points, with 65 empty bands and a smearing of 0.1 eV.", "The remaining notes are on the crystal's structure and ground state.", "r²SCAN can give a metal moments that are too large, or that the real one lacks, and can choose the wrong order."], "values": {"anisotropy_constant_MJ_per_m3": null, "spin_magnetisation_T": 0.44, "orbital_moments_μB": {"spins along a": {"Ni": 0.029, "Pt": 0.077}}}, "structure": {"cell": {"a": 7.323}, "sites": [["Ni", "24d", 0, 0.25, 0.25], ["Pt", "4a", 0, 0, 0], ["Sb", "4b", 0.5, 0.5, 0.5]], "relaxed_in": "r²SCAN", "starting_structure": "a calculated one, made by putting other elements into a structure from the Materials Project or the Crystallography Open Database and relaxing it with the learned potential PET-OMat"}, "ground_state": {"method": "r²SCAN", "program": "dft", "energy_above_hull_meV_per_atom": 44, "magnetic_order": "ferromagnetic"}, "notes_on_the_results": {"notes": ["Spin–orbit coupling is added to the collinear state by second variation. In r²SCAN the spin moments within atomic spheres are Ni 0.62, Pt 0.27 μB.", "The crystal and its order are cubic, so to second order in the coupling no direction is favoured. The fourth-order constant that is left isn't calculated. In a metal it is usually some hundredths of a MJ/m³, but can be much more where an atom has a large orbital moment."]}, "run_times": {"this_property": ["r²SCAN single point with force-theorem magnetic anisotropy (8 atoms, 7×7×7 k-mesh, spin-polarised): 46 s on 4 vCPUs (AMD EPYC)."]}}